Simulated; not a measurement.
{"formula": "Ba5Ta4O15", "space_group": "P-3m1", "property": "core-level shift in X-ray photoemission", "of": {"line": "Ta 4f", "reference": "tantalum, in space group 229"}, "method": {"name": "r²SCAN without spin–orbit coupling, with a core electron taken out of one atom in a supercell of 72 atoms, and the valence electrons relaxed (ΔSCF). Our own script subtracts the reference crystal's result", "program": "VASP 6.6.1, with our DFT code and pydefect 0.10.1 for a charged supercell's images", "known_error": "In our tests on 16 lines of oxides with a gap, 11 shifts were 0.4 to 1.5 eV above the measured ones, by 1.1 on average, and the others, which were Ti's and those of the narrow-gap Bi₂O₂Se, were up to 0.8 below them."}, "notes": ["The hole leaves the supercell charged. The screening part includes a correction of +0.45 eV for its periodic images, with the electrons' permittivity of 4.1 to 4.5 that our DFT code gives in r²SCAN.", "Counted from the valence band's top, as the known error's measurements of such crystals are too, a shift tells as much of that top as of the atom's charge. Counted from the Fermi level, as most spectra are, the line would lie higher by up to that top's real distance from the conduction band. The top is r²SCAN's, whose error differs between kinds of state, so a small shift between two crystals with unlike tops may be the functional's.", "The sites of Ta are numbered as the structure lists them, and a value without a site is the mean over its atoms.", "A positive shift is a higher binding energy than the reference's. The initial-state part is from the level's depth in the ground state, and the screening part is positive where the hole is screened less well than in the reference. Satellites, vibrations and surfaces are left out.", "The level's depth is from the crystal's own cell, and the screening part from two runs of the supercell with the same settings, with the hole and without. There the hole's atom is a species of its own, and the others may have softer PAW files.", "The reference was calculated at its measured structure.", "The remaining notes are on the crystal's structure and ground state.", "In a wide-gap oxide of Ti, V, Nb, Ta, Mo or W, the gap in r²SCAN is typically 0 to 15% below the measured edge of absorption, by our tests.", "With spin–orbit coupling a gap in r²SCAN is usually too narrow, so it needn't be nearer the real one than the gap without."], "values": {"binding_energy_from_the_valence_band_top_eV": 23.32, "binding_energy_shift_eV": 1.72, "initial_state_part_eV": -0.18, "screening_part_eV": 1.9, "binding_energy_from_the_valence_band_top_by_site_eV": {"Ta1": 22.92, "Ta2": 23.73}, "binding_energy_shift_by_site_eV": {"Ta1": 1.32, "Ta2": 2.13}, "initial_state_part_by_site_eV": {"Ta1": -0.71, "Ta2": 0.35}, "screening_part_by_site_eV": {"Ta1": 2.03, "Ta2": 1.78}, "counted_from": "the valence band's top", "reference_counted_from": "the Fermi level"}, "structure": {"cell": {"a": 5.8, "c": 11.85}, "sites": [["Ba", "1a", 0, 0, 0], ["Ba", "2d", "1/3", "2/3", 0.2114], ["Ba", "2d", "1/3", "2/3", 0.5681], ["Ta", "2c", 0, 0, 0.3137], ["Ta", "2d", "1/3", "2/3", 0.8962], ["O", "3e", 0.5, 0, 0], ["O", "6i", 0.1633, 0.8367, 0.3859], ["O", "6i", 0.1689, 0.8311, 0.8093]], "relaxed_in": "r²SCAN", "starting_structure": "a measured one from the Crystallography Open Database"}, "ground_state": {"method": "r²SCAN", "program": "our DFT code", "energy_above_hull_meV_per_atom": 0, "magnetic_order": "none"}, "run_times": {"this_property": ["Our DFT code, r²SCAN DFPT permittivity and Born charges with their ground state (24 atoms, 36 k-points, 36-point k-mesh for the density and further k-points of its own for the field's response): 22 s on 16 vCPUs (AMD EPYC).", "pydefect, image-charge correction: 3 s on 4 vCPUs (AMD EPYC).", "Its runs, timed or not, include those on its reference."]}}